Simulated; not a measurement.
{"formula": "BiMgF6", "space_group": "R-3", "property": "electric field gradients and quadrupole couplings", "method": {"name": "r²SCAN", "program": "dft", "known_error": "In our tests on 74 crystals, none a known magnet or with a U, 83 quadrupole couplings lay typically 10% from the measured ones, but small ones can be far off, and in four salts with nearly degenerate d orbitals Fe's Mössbauer splittings were mostly 1.6 to 3 times too large."}, "notes": ["The gradients are for atoms at rest. Vzz is the tensor's principal value of largest size. A coupling is the size of eQVzz/h, for the isotope's tabulated quadrupole moment Q (Stone, IAEA, INDC(NDS)-0833, 2021, and for Bi arXiv:2503.19488). The gradients are calculated with harder PAW data than usual, which can change the gradients at elements other than Bi by about a tenth.", "Spin–orbit coupling is left out, which can move the gradients at and beside Bi. In our tests it moved some heavy elements' by next to nothing, and Bi's in Bi₂Se₃ by over half.", "The gradients are those of the magnetic state, whose order, uneven filling of the orbitals or slight distortion can give a site a gradient or an asymmetry that the structure's symmetry forbids. Where it makes a site's atoms differ, the largest is given. An NQR line leaves out the hyperfine field of that order, which would split it.", "The remaining notes are on the crystal's structure and ground state.", "r²SCAN can choose the wrong magnetic order, or give one to a crystal that really has none."], "caution": "The crystal's structure or ground state is in some doubt; see the notes after the results.", "values": {"sites": {"Bi": {"Vzz_1e21_V_per_m2": -2.84, "asymmetry": 0.0, "Vzz_axis": "along c", "isotope": "209Bi", "quadrupole_coupling_size_MHz": 29.0, "highest_NQR_line_MHz": 4.83}, "Mg": {"Vzz_1e21_V_per_m2": -0.194, "asymmetry": 0.0, "isotope": "25Mg", "quadrupole_coupling_size_MHz": 0.935, "highest_NQR_line_MHz": 0.281}, "F": {"Vzz_1e21_V_per_m2": 12.6, "asymmetry": 0.18}}}, "structure": {"cell": {"a": 5.236, "c": 14.4}, "sites": [["Bi", "3a", 0, 0, 0], ["Mg", "3b", 0, 0, 0.5], ["F", "18f", 0.0157, 0.3696, 0.247]], "relaxed_in": "r²SCAN", "starting_structure": "a calculated one from the Materials Project"}, "ground_state": {"method": "r²SCAN", "program": "dft", "energy_above_hull_meV_per_atom": 69, "magnetic_order": "ferromagnetic", "kind_of_order_is_decided_in_this_method": false}, "notes_on_the_results": {"notes": ["By Löwdin's projections, Bi's p orbital along the axis of Vzz holds 0.43 electrons, and the two across it 0.42 each on average. These counts move charge from anions to cations, so they compare only between sites with like neighbours, and to about 0.03 electron. In our tests an imbalance of under 0.2 electron followed the gradient poorly.", "The remaining notes are on the crystal's structure and ground state.", "Learned potentials relaxed some other structures of this formula and put them higher, and DFT didn't calculate them, so one may still be lower.", "The magnetic order is undecided, since a rougher run with opposed spins, which are slight within the atomic spheres, ended near or below parallel spins and wasn't followed up.", "In r²SCAN, a gap as narrow as this crystal's is often half the real one, or less.", "By the formula's charges, its Bi has a partly filled s shell, so in the real crystal those ions may split into two valences, and have no moments. In our tests the lowest forms of BaBiO₃, SrBiO₃ and BiO₂ had two Bi sites and no moments."]}, "run_times": {"this_property": ["r²SCAN single point with electric field gradients, 2 runs (8 atoms, spin-polarised, 800 eV cutoff): 47 s (12×12×12 k-mesh) and 85 s (3,584 k-points) on 16 vCPUs (AMD EPYC).", "r²SCAN single point (8 atoms, 800 k-points, spin-polarised): 14 s on 16 vCPUs (AMD EPYC).", "Together these used 39 vCPU-minutes."]}}